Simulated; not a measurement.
{"formula": "BaSr2Ti2O7", "space_group": "I4/mmm", "property": "band gap under pressure", "method": {"name": "r²SCAN, from cells of slightly less and more volume with the shape and atoms relaxed, at 0 K", "program": "dft", "known_error": "In our tests of r²SCAN on nine mostly stiff crystals without moments, the gap's dE/d ln V was on average 1.0 eV from the measured one and its dE/dP 7 meV per GPa, though a soft crystal's error per GPa can be many times that."}, "notes": ["The remaining notes are on the crystal's structure and ground state.", "The gap in r²SCAN is typically 20 to 30% too narrow, by our tests."], "structure": {"cell": {"a": 3.945, "c": 20.524}, "sites": [["Ba", "2a", 0, 0, 0], ["Sr", "4e", 0, 0, 0.1848], ["Ti", "4e", 0, 0, 0.3997], ["O", "2b", 0, 0, 0.5], ["O", "4e", 0, 0, 0.3057], ["O", "8g", 0, 0.5, 0.0999]], "relaxed_in": "r²SCAN", "starting_structure": "a calculated one, made by putting other elements into a structure from the Materials Project or the Crystallography Open Database and relaxing it with the learned potential PET-OMat"}, "values": {"gap_slope_with_pressure_meV_per_GPa": 14.7, "gap_slope_with_log_volume_eV": -2.21, "least_direct_gap_slope_with_log_volume_eV": -1.61, "hydrostatic_bulk_modulus_GPa": 150}, "ground_state": {"method": "r²SCAN", "program": "dft", "energy_above_hull_meV_per_atom": 3, "band_gap_eV": 2.26, "magnetic_order": "none"}, "notes_on_the_results": {"notes": ["With 2% less and more volume (steps of 0.02 in ln V), and the shape and atoms relaxed, the pressure changes by +3.15 and −2.85 GPa, which is a bulk modulus of 150 GPa. Each 1% of volume changes a by 0.33% and c by 0.34%.", "The r²SCAN gap changes by +44 meV when squeezed and by −45 meV when stretched, so dE/d ln V is −2.21 eV and dE/dP is 14.7 meV per GPa.", "The least direct gap changes by +31 meV when squeezed and by −33 meV when stretched, so its dE/d ln V is −1.61 eV and its dE/dP is 10.7 meV per GPa."]}, "run_times": {"this_property": ["r²SCAN relaxation in a fixed cell, 5 runs (12 atoms, 256 k-points): from 8 s (1 step) to 14 s (6 steps) on 16 vCPUs (AMD EPYC), summing to 50 s.", "r²SCAN single point with band energies, 3 runs (12 atoms, 64 k-points): from 10 s (bands at 29 k-points) to 13 s (bands at 26 k-points) on 4 vCPUs (AMD EPYC), summing to 36 s.", "Together these used 16 vCPU-minutes."]}}